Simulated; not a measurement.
{"material": "amorphous SiO₂/largely crystalline HfO₂ with an oxide layer of 50% Bi and 50% Sc, at 3.6×10¹⁴ cations/cm²", "family": "thinner and thicker dipole layers between amorphous silica and largely crystalline hafnia", "design": {"dopant": "Sc", "codopant": "Bi", "share": 50, "cations": 4}, "added_cations_1e14_per_cm2": {"Bi": 1.81, "Sc": 1.81}, "method": "Learned potentials made this structure. NEP89 quenched the two films, and PET-MAD relaxed them, and then, with every mass set to 25 u, melted the middle of the stack at 5000 K, held it at 3200 K for 4.5 ps, cooled it to 1400 K in 9 ps and then to 100 K, and relaxed it. r²SCAN at 500 eV (PAW, Γ point, dipole correction) then relaxed it for up to 12 steps, towards 0.12 eV/Å. Atoms tagged 0 stayed where the potentials put them, and those tagged 2 moved as one body. The undoped stacks' and crystalline oxides' values were calculated beforehand in the DFT code, with the same PAW files. A threshold shift is the vacuum step of a blank, which is the same stack with a layer of HfO₂, less this stack's. The blank's layer has as many cations as this one. What HSE06 adds to the blank is taken from a blank with eight. No cell was tested for whether bonds still join the silica to the hafnia.", "check_against_measurements": "At this dose the method failed its check. With La, Al and Y, mean shifts from the blank were 0.165 V off, where predicting no shift gives 0.166, though the three came out in the measured order. From the stack with no layer, which wasn't the check's zero, they were 0.05 V off. The measured values were interpolated or scaled from other doses, and the other elements and quantities are unchecked at this one. No measured shift was compared for Bi. Measured with Sc alone, in other stacks: −0.05 V for a whole film of its oxide, with fixed charge taken out (Adachi et al., ECS Transactions 11(4), 157, 2007).", "limits": "There is no silicon channel, gate metal or fixed charge, and the layer was put at the interface by hand. The potentials have no explicit long-range electrostatics. PET-MAD's energies favour large dipoles more than r²SCAN's do, so it probably exaggerates differences between layers. The slab's free faces can set its gap. The melt's height is fixed by an assumed volume for each oxide, which the added thickness mostly repeats.", "note": "This is one small glass. Its step scatters from glass to glass by 0.6 to 1.2 V, depending on the layer, so only the mean of many is a prediction. A state's shares are as the DFT code divides it among the atoms, and another division would give other shares.", "zero_of_the_shifts": "The blank only adds HfO₂ to HfO₂, which should shift nothing, yet its vacuum step lies 0.21 ± 0.05 V from that of the stack with no layer, for an unknown cause. So the zero of these shifts is unsure by about that much, and those from the blank were mostly more negative than the measured ones.", "threshold_shift_of_all_cells_V": {"mean": -0.332, "standard_error": 0.062, "cells": 126, "mean_from_the_stack_with_no_layer": -0.119}, "r2SCAN": {"vacuum_step_hafnia_less_silica_eV": 0.12, "slab_gap_eV": 1.189, "highest_filled_state_shares": {"Si": 0.0, "O": 0.95, "Hf": 0.05, "Bi": 0.0, "Sc": 0.0}, "lowest_empty_state_shares": {"Si": 0.02, "O": 0.36, "Hf": 0.0, "Bi": 0.61, "Sc": 0.0}, "threshold_shift_V": -1.301, "largest_force_left_eV_per_angstrom": 0.628, "dopants": {"Bi": {"effective_coordination_number": 2.31, "oxygen_bond_angstrom": 2.092, "share_of_its_oxygens_on_Si": 0.8, "share_of_its_oxygens_on_Hf": 0.4}, "Sc": {"effective_coordination_number": 5.07, "oxygen_bond_angstrom": 2.072, "share_of_its_oxygens_on_Si": 0.18, "share_of_its_oxygens_on_Hf": 0.91}}, "Si_O_Si_bridges": 39, "oxygens_on_one_Si": 18, "O_O_bonds": 0}, "structure_from_the_learned_potentials": {"cell_angstrom": [10.5, 10.5, 28.0], "elements": "Si Si O O O Si O Si Si O O Si O O Si O O O O O O Si O O Si Si Si Si O O O Si O O O O Si O Si O O O O O Si O O O Si O O Si O Si O O Si O O O Si O Si O O O O O Si O Si O O O O Hf O Hf O Hf O O Hf O Hf Hf O O Hf O O O Hf O Hf O Hf O O O Hf O Hf O Hf Hf O Hf O O O O O O O O O O O O Hf O O O O Hf Hf O O Hf O O O Hf Hf Hf O Hf O O Hf O O O O O Bi O O O O Sc Sc Bi", "tags": "0110110001000111101101101011110110011101111111001001001110100000110001002121111122221222211212122111112211122121112121212212121212222122211122111111111111", "positions_angstrom": [[5.265, 9.789, 6.243], [7.694, 5.651, 9.317], [10.208, 10.373, 16.731], [4.364, 3.748, 6.648], [8.781, 5.152, 10.447], [1.892, 7.159, 14.324], [2.082, 4.79, 7.298], [4.171, 7.804, 8.256], [0.012, 1.104, 6.97], [4.381, 10.013, 11.621], [4.382, 6.175, 7.975], [0.307, 8.926, 5.978], [2.952, 1.602, 7.453], [5.527, 1.619, 12.775], [1.935, 1.806, 14.05], [0.592, 2.138, 17.837], [6.244, 3.332, 10.998], [5.263, 8.869, 7.62], [1.339, 2.543, 12.63], [3.801, 9.831, 17.03], [6.665, 4.502, 8.768], [5.19, 8.703, 11.134], [1.838, 2.936, 9.231], [0.81, 10.486, 6.081], [10.352, 1.987, 12.047], [8.231, 9.89, 6.215], [4.778, 7.714, 13.972], [9.883, 0.7, 15.392], [3.492, 2.137, 17.678], [10.032, 2.807, 10.7], [0.596, 0.721, 8.468], [5.777, 3.23, 12.542], [9.484, 5.367, 13.432], [3.448, 6.298, 5.607], [4.139, 8.991, 5.317], [8.88, 7.484, 14.839], [4.13, 0.979, 12.219], [3.542, 2.021, 11.147], [2.056, 1.378, 8.786], [6.759, 9.154, 10.884], [9.189, 8.325, 9.839], [8.7, 10.463, 14.553], [6.99, 6.796, 10.244], [8.681, 7.688, 12.248], [10.204, 4.386, 10.377], [9.224, 2.329, 13.083], [1.498, 8.148, 5.187], [10.365, 4.466, 8.774], [9.546, 6.996, 13.468], [6.758, 9.815, 5.556], [2.825, 8.132, 7.398], [5.537, 3.649, 9.586], [8.307, 6.558, 8.067], [2.994, 7.885, 5.79], [4.306, 8.089, 9.868], [2.516, 0.199, 9.791], [7.907, 7.991, 10.89], [8.932, 0.849, 6.606], [2.383, 2.954, 15.066], [9.318, 9.075, 5.289], [3.603, 5.219, 6.868], [0.397, 2.699, 6.859], [4.455, 2.186, 7.254], [5.073, 0.924, 6.417], [4.127, 4.391, 9.936], [1.077, 4.898, 11.06], [5.297, 2.321, 8.653], [10.45, 8.149, 7.396], [1.056, 3.74, 7.968], [0.772, 0.812, 14.528], [9.045, 8.014, 8.226], [8.076, 9.159, 7.648], [2.011, 5.648, 22.753], [6.9, 10.252, 16.912], [9.007, 5.648, 22.75], [8.548, 6.653, 16.581], [5.514, 1.622, 18.985], [3.652, 5.762, 18.691], [9.382, 2.272, 15.654], [7.324, 0.721, 18.712], [9.0, 2.838, 22.809], [2.006, 0.397, 22.759], [0.258, 1.689, 22.387], [0.262, 0.436, 20.804], [9.248, 3.234, 17.612], [9.014, 9.527, 21.29], [9.012, 0.399, 22.761], [0.257, 3.162, 21.001], [3.759, 6.938, 22.386], [0.607, 7.507, 13.299], [3.591, 4.72, 16.909], [5.508, 8.087, 22.813], [8.646, 3.818, 14.322], [5.504, 0.397, 22.746], [5.564, 8.65, 17.224], [7.267, 0.43, 20.803], [2.01, 4.275, 21.282], [9.181, 4.555, 19.123], [1.534, 7.62, 15.812], [5.598, 8.811, 14.92], [2.809, 3.855, 11.303], [6.874, 7.216, 17.282], [9.004, 4.273, 21.284], [7.245, 5.684, 20.803], [0.342, 5.788, 18.723], [3.839, 0.468, 18.675], [5.283, 7.707, 12.404], [5.502, 4.277, 21.286], [2.011, 2.84, 22.81], [9.839, 7.235, 17.883], [2.009, 8.09, 22.811], [3.125, 0.851, 13.48], [0.324, 4.629, 17.059], [5.516, 9.582, 19.078], [7.263, 8.408, 21.001], [9.014, 1.764, 19.029], [5.504, 5.645, 22.764], [8.89, 9.777, 19.176], [3.747, 0.428, 20.798], [7.268, 2.487, 17.436], [5.51, 9.519, 21.282], [5.502, 2.838, 22.81], [1.939, 9.974, 18.987], [3.76, 8.404, 20.993], [8.343, 4.692, 16.14], [3.754, 1.688, 22.379], [5.334, 3.14, 17.576], [3.756, 3.152, 20.985], [3.184, 8.075, 13.83], [7.258, 6.937, 22.387], [0.262, 8.408, 20.991], [0.263, 5.685, 20.798], [7.252, 3.158, 20.991], [0.019, 0.372, 18.666], [0.262, 6.941, 22.381], [2.011, 9.526, 21.284], [3.763, 5.681, 20.802], [3.967, 4.595, 14.904], [4.297, 3.986, 12.788], [4.094, 7.332, 17.527], [7.254, 1.691, 22.382], [9.014, 8.088, 22.813], [2.076, 4.441, 19.108], [1.976, 7.026, 18.826], [6.879, 3.826, 13.504], [0.028, 0.413, 11.644], [6.695, 0.334, 14.916], [5.29, 4.544, 19.022], [2.312, 5.609, 14.168], [5.254, 3.213, 15.561], [5.019, 6.27, 14.628], [1.942, 3.388, 17.178], [2.308, 8.409, 17.408], [1.14, 9.482, 10.773]]}, "structure_after_r2SCAN": {"cell_angstrom": [10.5, 10.5, 28.0], "elements": "Si Si O O O Si O Si Si O O Si O O Si O O O O O O Si O O Si Si Si Si O O O Si O O O O Si O Si O O O O O Si O O O Si O O Si O Si O O Si O O O Si O Si O O O O O Si O Si O O O O Hf O Hf O Hf O O Hf O Hf Hf O O Hf O O O Hf O Hf O Hf O O O Hf O Hf O Hf Hf O Hf O O O O O O O O O O O O Hf O O O O Hf Hf O O Hf O O O Hf Hf Hf O Hf O O Hf O O O O O Bi O O O O Sc Sc Bi", "tags": "0110110001000111101101101011110110011101111111001001001110100000110001002121111122221222211212122111112211122121112121212212121212222122211122111111111111", "positions_angstrom": [[5.265, 9.789, 6.243], [7.68, 5.655, 9.304], [10.22, 9.994, 16.64], [4.364, 3.748, 6.648], [8.758, 5.153, 10.427], [1.861, 6.772, 13.955], [2.082, 4.79, 7.298], [4.171, 7.804, 8.256], [0.012, 1.104, 6.97], [4.245, 9.951, 11.636], [4.382, 6.175, 7.975], [0.307, 8.926, 5.978], [2.952, 1.602, 7.453], [5.546, 1.452, 12.751], [1.806, 1.667, 14.027], [0.335, 1.787, 17.882], [6.27, 3.227, 11.001], [5.263, 8.869, 7.62], [1.239, 2.47, 12.659], [3.465, 9.453, 16.94], [6.665, 4.502, 8.768], [5.164, 8.664, 11.145], [1.831, 2.932, 9.21], [0.81, 10.486, 6.081], [10.33, 1.863, 11.958], [8.231, 9.89, 6.215], [4.601, 7.621, 13.892], [9.821, 0.37, 15.348], [3.247, 1.749, 17.568], [9.974, 2.796, 10.7], [0.596, 0.721, 8.468], [5.822, 3.072, 12.547], [9.466, 5.104, 13.361], [3.448, 6.298, 5.607], [4.139, 8.991, 5.317], [8.765, 7.176, 14.776], [4.083, 0.969, 12.245], [3.444, 2.076, 11.29], [2.056, 1.378, 8.786], [6.717, 9.135, 10.936], [9.116, 8.305, 9.84], [8.584, 10.169, 14.557], [6.917, 6.792, 10.19], [8.563, 7.474, 12.227], [10.177, 4.369, 10.37], [9.201, 2.046, 13.034], [1.498, 8.148, 5.187], [10.365, 4.466, 8.774], [9.436, 6.737, 13.394], [6.758, 9.815, 5.556], [2.825, 8.132, 7.398], [5.524, 3.648, 9.624], [8.307, 6.558, 8.067], [2.994, 7.885, 5.79], [4.26, 8.1, 9.868], [2.623, 0.207, 9.738], [7.863, 7.947, 10.874], [8.932, 0.849, 6.606], [2.215, 2.828, 15.045], [9.318, 9.075, 5.289], [3.603, 5.219, 6.868], [0.397, 2.699, 6.859], [4.455, 2.186, 7.254], [5.073, 0.924, 6.417], [4.142, 4.389, 10.095], [1.033, 4.896, 11.045], [5.297, 2.321, 8.653], [10.45, 8.149, 7.396], [1.056, 3.74, 7.968], [0.702, 0.592, 14.477], [9.045, 8.014, 8.226], [8.076, 9.159, 7.648], [1.691, 5.253, 22.705], [6.749, 9.803, 16.899], [8.686, 5.253, 22.701], [8.281, 6.317, 16.466], [5.227, 1.26, 18.925], [3.363, 5.425, 18.686], [9.28, 1.925, 15.638], [7.028, 0.316, 18.694], [8.68, 2.443, 22.761], [1.685, 0.002, 22.711], [-0.063, 1.294, 22.339], [-0.059, 0.041, 20.755], [8.971, 2.852, 17.578], [8.693, 9.132, 21.241], [8.691, 0.004, 22.712], [-0.063, 2.767, 20.952], [3.438, 6.542, 22.337], [0.491, 7.238, 13.177], [3.333, 4.403, 16.908], [5.188, 7.692, 22.764], [8.703, 3.545, 14.303], [5.184, 0.002, 22.697], [5.266, 8.315, 17.079], [6.946, 0.035, 20.755], [1.689, 3.88, 21.234], [8.864, 4.178, 19.054], [1.705, 6.867, 15.55], [5.318, 8.741, 14.853], [2.787, 4.002, 11.56], [6.556, 6.854, 17.057], [8.684, 3.878, 21.235], [6.924, 5.289, 20.755], [0.03, 5.41, 18.678], [3.541, 0.068, 18.617], [5.224, 7.621, 12.371], [5.181, 3.882, 21.238], [1.691, 2.444, 22.762], [9.575, 6.857, 17.768], [1.688, 7.695, 22.763], [3.047, 0.741, 13.481], [0.064, 4.248, 17.007], [5.203, 9.225, 18.974], [6.943, 8.013, 20.952], [8.705, 1.375, 18.952], [5.184, 5.25, 22.716], [8.614, 9.395, 19.104], [3.426, 0.033, 20.75], [6.976, 2.015, 17.249], [5.189, 9.124, 21.234], [5.181, 2.443, 22.762], [1.658, 9.566, 18.938], [3.439, 8.009, 20.944], [8.145, 4.343, 16.077], [3.433, 1.293, 22.331], [5.05, 2.78, 17.55], [3.435, 2.757, 20.936], [3.007, 7.896, 13.527], [6.938, 6.542, 22.339], [-0.059, 8.013, 20.942], [-0.057, 5.29, 20.75], [6.931, 2.763, 20.942], [-0.243, -0.015, 18.633], [-0.059, 6.546, 22.333], [1.69, 9.13, 21.236], [3.443, 5.286, 20.753], [3.823, 4.413, 14.934], [4.423, 3.856, 12.901], [3.846, 7.014, 17.592], [6.934, 1.296, 22.333], [8.693, 7.692, 22.764], [1.772, 4.089, 19.063], [1.656, 6.652, 18.684], [6.949, 3.561, 13.533], [0.162, 0.349, 11.5], [6.654, 0.27, 15.067], [4.989, 4.151, 18.986], [2.408, 5.289, 13.451], [5.09, 3.074, 15.52], [4.728, 6.202, 14.633], [1.685, 3.037, 17.193], [2.025, 7.972, 17.234], [1.663, 9.514, 11.112]]}, "run_times": ["melt and quench of 2 cells with the learned potential PET-MAD, 64 runs (154 atoms): 2,175 to 4,203 s each on 4 vCPUs (AMD EPYC, Intel Xeon).", "r²SCAN relaxation, 128 runs (154 atoms): 75 to 1,168 s each on 16 vCPUs (AMD EPYC, Intel Xeon).", "HSE06 single point, 4 runs (154 atoms): 345 to 671 s each on 16 vCPUs (AMD EPYC, Intel Xeon)."]}